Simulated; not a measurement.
{"formula": "Mg3Fe2O7", "space_group": "Cmc2_1", "property": "surface energy and band edges", "of": {"face": "(2 0 1)", "terminations": ["O, with Mg at 0.46 Å, 2 O (out of 3 O) at 0.82 Å and O at 0.97 Å beneath it as cut", "O (out of 3 O), with O at 0.21 Å, Mg at 0.59 Å, O at 1.06 Å, Fe at 1.18 Å, MgFe at 1.58 Å, O at 2.18 Å and 3 O at 2.31 Å beneath it as cut"]}, "method": {"name": "r²SCAN+U (U = 2.5 eV on Fe) on a slab", "program": "dft"}, "notes": ["The cut isn't flat, but goes round some atoms.", "The cut breaks 17.6 Mg–O (2.07 to 2.60 Å) and 11.7 Fe–O (1.86 to 2.11 Å) bonds per nm², for the two new faces together.", "The slab's two sides differ, so its energy and stress are their means, and any pair of numbers is in the order of the terminations.", "In the slab's middle, the orbitals that have a U started from the crystal's own filling. Near its faces they went on from a thinner slab's, which had started from that too. The free atoms were slightly shaken. The outer ions' other fillings weren't searched, and one may lie lower.", "The slab is bare and stoichiometric. A learned potential (PET-OMat) chose its cut and starting positions, from which r²SCAN+U relaxed it, with its middle held.", "The remaining notes are on the crystal's structure and ground state.", "In our tests on oxides, the gap in r²SCAN with a U missed measured ones by 0.5 eV on average, and was about as often too wide as too narrow.", "r²SCAN+U can choose the wrong magnetic order, or give one to a crystal that really has none."], "caution": "Some of these results are doubtful; see the notes after them.", "values": {"mean_surface_energy_J_per_m2": null, "ionisation_energy_eV": null, "electron_affinity_eV": null}, "structure": {"cell": {"a": 17.212, "b": 5.037, "c": 5.397}, "sites": [["Mg", "4a", 0, 0.2392, 0], ["Mg", "8b", 0.1912, 0.2436, 0.1574], ["Fe", "8b", 0.1047, 0.248, 0.579], ["O", "4a", 0, 0.378, 0.6278], ["O", "8b", 0.0783, 0.0613, 0.2384], ["O", "8b", 0.1324, 0.4535, 0.8868], ["O", "8b", 0.2056, 0.129, 0.528]], "relaxed_in": "r²SCAN+U (U = 2.5 eV on Fe)", "starting_structure": "a calculated one from the Alexandria database", "slab": {"atoms": 240, "thickness_A": 22.9, "surface_cell": {"a": 10.07, "b": 10.46, "gamma": 103.9}}}, "ground_state": {"method": "r²SCAN+U", "program": "dft", "energy_above_hull_meV_per_atom": 103, "magnetic_order": "antiferromagnetic"}, "notes_on_the_results": {"notes": ["The slab, or the cell that it's set against, may not have kept the crystal's state of spins and orbitals, since the slab has under a quarter of that cell's gap. So its figures are unreliable, and none is given as a value."], "on_the_method": {"known_error": "None applies, since it gives no value."}}, "run_times": {"this_property": ["The learned potential PET-OMat, first guess at the structure, which DFT may not use (48 atoms): 10 s on 4 vCPUs (AMD EPYC).", "The learned potential PET-OMat, screening and relaxations of candidate slabs, 6 runs: from 18 s (at most 96 atoms) to 8.6 min (at most 200 atoms, 1 face) on 16 vCPUs, summing to 24 min.", "r²SCAN+U single point, 20 runs (spin-polarised): from 39 s (48 atoms, 96 k-points) to 37 min (240 atoms, 9 k-points, cell with vacuum) on 16 vCPUs, summing to 2.9 h.", "r²SCAN+U single point, 6 runs (spin-polarised, cell with vacuum): from 19 min (144 atoms, 66 k-points) to 55 min (240 atoms, 36 k-points) on 32 vCPUs (Intel Xeon), summing to 3.5 h.", "r²SCAN+U relaxation in a fixed cell, 11 runs (spin-polarised): from 4.1 min (48 atoms, 72 k-points, 5 steps) to 27 min (144 atoms, 9 k-points, cell with vacuum, 8 steps) on 16 vCPUs, summing to 1.9 h.", "r²SCAN+U relaxation in a fixed cell, 4 runs (spin-polarised): from 12 min (48 atoms, 540 k-points, 7 steps) to 51 min (240 atoms, 16 k-points, cell with vacuum, 8 steps) on 32 vCPUs (Intel Xeon), summing to 1.8 h.", "r²SCAN+U single point with band energies, 2 runs (spin-polarised, cell with vacuum): 47 min (144 atoms, 66 k-points, bands at 22 k-points) and 51 min (240 atoms, 36 k-points, bands at 14 k-points) on 32 vCPUs (Intel Xeon).", "r²SCAN+U single point with band energies, 4 runs (spin-polarised): from 18 s (48 atoms, 16 k-points, bands at 1 k-point) to 10 min (144 atoms, 24 k-points, bands at 29 k-points, cell with vacuum) on 16 vCPUs, summing to 18 min.", "HSE06 single point with band energies (48 atoms, 16 k-points, bands at 1 k-point, spin-polarised): 2.4 min on 32 vCPUs (Intel Xeon).", "HSE06 single point, with its SCF unconverged, 2 runs (96 atoms, spin-polarised, cell with vacuum): 38 min (8 k-points) and 43 min (6 k-points) on 32 vCPUs (Intel Xeon).", "HSE06 single point, unfinished (96 atoms, 8 k-points, spin-polarised, cell with vacuum): 19 h on 32 vCPUs (Intel Xeon).", "HSE06 single point, 2 runs (96 atoms, 6 k-points, spin-polarised, cell with vacuum): 3.0 to 3.5 h each on 32 vCPUs (Intel Xeon).", "Together these used 1160 vCPU-hours.", "These runs were for 6 cuts of its faces together."]}}